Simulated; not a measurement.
{"formula": "AgInSeS", "space_group": "Cc", "property": "lattice thermal conductivity", "of": {"temperature_K": 300}, "method": {"name": "the phonons' Boltzmann equation with three-phonon, four-phonon and isotope scattering, and wave-like tunnelling between branches, on forces from r²SCAN+rVV10", "program": "The DFT code, phono3py 4.13 and FourPhonon 1.3, with our own scripts for the force constants", "known_error": "In our test of r²SCAN near 300 K on 7 crystals with such strongly damped phonons, it was typically a factor of 1.4 from the measured value, and mostly too low."}, "notes": ["Se and S are ordered here on sites with like surroundings, over which a real sample may mix them at random. The conductivity is the ordered model's. Scattering by disorder is left out, so the disordered alloy's may be several times lower, above all where it mixes unlike masses.", "The conductivity is a mean over directions, for the perfect lattice as it is at 0 K, whether or not that survives to this temperature.", "The force constants were fitted to the forces in 178 randomly displaced supercells, with Born charges found by perturbation theory with r²SCAN.", "The strongest bonds set the cubic forces' share, which says little of a loosely held atom.", "The carriers' medians are weighted by the heat that each mode carries, and that of the free path needn't be the product of the other two. These medians follow whichever modes still carry the heat, so more scattering can raise them.", "Branches are counted from the lowest at each wavevector.", "The phonons' mesh has 1,458 wavevectors, and a listed mode's share of the heat is that of all its equivalent wavevectors together. The modes nearest Γ also stand for the longer waves that the mesh misses, so their shares, and those of the lowest frequencies, depend on the mesh. The four-phonon rates are sampled at random, so the lifetime and share of a mode that is scattered mostly that way can be far off.", "Tunnelling between branches is in the conductivity, and is left out of the shares of the heat and of the medians.", "The grains' walls are taken to scatter every phonon. The values by axis within one grain have the bulk crystal's tunnelling.", "Wavevectors q are in the reciprocal axes of the conventional cell.", "The remaining notes are on the crystal's structure and ground state.", "r²SCAN+rVV10 puts Cu's and Ag's filled d levels too high, so such a compound's gap is typically 0.6 to 1.1 eV too narrow, and can close."], "caution": "Some of these results are doubtful; see the notes after them.", "structure": {"cell": {"a": 8.453, "b": 8.481, "c": 7.111, "beta": 126.01}, "sites": [["Ag", "4a", 0, 0.1519, 0], ["In", "4a", 0.0113, 0.3753, 0.504], ["Se", "4a", 0.1328, 0.1187, 0.746], ["S", "4a", 0.1329, 0.3884, 0.2602]], "relaxed_in": "r²SCAN+rVV10", "starting_structure": "a calculated one from the Open Quantum Materials Database"}, "values": {"conductivity_W_per_m_K": 0.48, "conductivity_by_axis_W_per_m_K": {"a": 0.48, "b": 0.42, "c": 0.56}, "principal_conductivities_W_per_m_K": [0.42, 0.46, 0.57], "isotopically_pure_conductivity_W_per_m_K": 0.49, "conductivity_in_100_nm_grains_W_per_m_K": 0.44, "conductivity_by_axis_within_one_100_nm_grain_W_per_m_K": {"a": 0.42, "b": 0.38, "c": 0.5}, "frequency_below_which_heat_is_carried_in_100_nm_grains_cm-1": {"50%": 38, "90%": 125}, "percent_of_heat_by_the_lowest_three_branches_in_100_nm_grains": 45, "lattice_thermal_diffusivity_mm2_per_s": 0.32, "isochoric_heat_capacity_MJ_per_m3_K": 1.52, "heat_carriers": {"median_free_path_nm": 3.0, "median_speed_km_per_s": 1.2, "median_lifetime_ps": 3.0, "percent_of_heat_capacity_that_carries_half_the_heat": 2.6}, "frequency_below_which_heat_is_carried_cm-1": {"50%": 33, "90%": 111}, "percent_of_heat_by_frequency_cm-1": {"0 to 25": 42, "25 to 50": 26, "50 to 75": 12, "75 to 100": 10, "100 to 125": 2, "125 to 150": 1, "150 to 175": 0, "175 to 200": 2, "200 to 225": 3, "over 225": 3}, "percent_of_heat_by_branch": {"1": 21, "2": 23, "3": 7, "4": 7, "5": 7, "6": 4, "7 to 24": 31}, "modes_that_carry_the_most_heat": [{"branch": 2, "at": "q = (0, 1/9, 1/9)", "equivalent_wavevectors": 4, "frequency_cm-1": 12, "speed_km_per_s": 2.0, "lifetime_ps": 27, "percent_of_heat": 2.6}, {"branch": 2, "at": "q = (1/9, 1/9, −1/9)", "equivalent_wavevectors": 4, "frequency_cm-1": 14, "speed_km_per_s": 2.0, "lifetime_ps": 27, "percent_of_heat": 2.5}, {"branch": 1, "at": "q = (1/9, 1/9, 0)", "equivalent_wavevectors": 4, "frequency_cm-1": 10, "speed_km_per_s": 1.7, "lifetime_ps": 34, "percent_of_heat": 2.4}, {"branch": 2, "at": "q = (1/9, 0, 0)", "equivalent_wavevectors": 2, "frequency_cm-1": 8, "speed_km_per_s": 1.4, "lifetime_ps": 69, "percent_of_heat": 2.1}, {"branch": 1, "at": "q = (1/9, 0, −1/9)", "equivalent_wavevectors": 2, "frequency_cm-1": 7, "speed_km_per_s": 1.3, "lifetime_ps": 65, "percent_of_heat": 1.6}, {"branch": 2, "at": "q = (1/9, 1/9, 0)", "equivalent_wavevectors": 4, "frequency_cm-1": 12, "speed_km_per_s": 1.6, "lifetime_ps": 24, "percent_of_heat": 1.5}, {"branch": 1, "at": "q = (1/9, 1/9, −1/9)", "equivalent_wavevectors": 4, "frequency_cm-1": 9, "speed_km_per_s": 1.6, "lifetime_ps": 24, "percent_of_heat": 1.5}, {"branch": 2, "at": "q = (1/9, 0, −1/9)", "equivalent_wavevectors": 2, "frequency_cm-1": 8, "speed_km_per_s": 1.5, "lifetime_ps": 43, "percent_of_heat": 1.4}], "heat_capacity_weighted_anharmonic_linewidth_percent_of_frequency": 5.7, "that_linewidth_without_four_phonon_scattering_percent": 3.4, "cubic_forces_at_classical_thermal_displacements_percent_of_harmonic": 23, "four_phonon_percent_of_heat_carrying_phonons_scattering": 40, "tunnelling_percent_of_conductivity": 23}, "ground_state": {"method": "r²SCAN+rVV10", "program": "dft", "energy_above_hull_meV_per_atom": 5, "magnetic_order": "none"}, "notes_on_the_results": {"notes": ["The direction of the lowest principal value lies along b.", "The conductivity would be 71% higher without four-phonon scattering, and 1% lower in the relaxation-time approximation.", "Our own correction for the longest sound waves, which phono3py's mesh samples poorly, gives 7% of the conductivity.", "Tunnelling isn't calculated again for the mean values without four-phonon scattering, with one isotope of each element and in grains, but is held at 0.11 W/(m K).", "By the fitted force constants, the lowest optical mode at Γ is 21 cm⁻¹, with 71% of its kinetic energy on Ag and 15% on Se; and the lowest mode of the waves that double the cell, at q = (1/2, 1/2, 1/2), is 24 cm⁻¹, with 54% of its kinetic energy on Ag, 23% on Se and 20% on In. Under 40 cm⁻¹ the fit can be off by tens of cm⁻¹, and can hide a weak instability.", "At 300 K its phonons are strongly damped. Heat then also shifts their frequencies, which is left out, and can change the value by a third or more.", "A separate calculation of its harmonic spectrum, by frozen waves, found no imaginary mode at its own wavevectors."]}, "run_times": {"this_property": ["Drawing of randomly displaced supercells: 1 s on 4 vCPUs (Intel Xeon).", "r²SCAN+rVV10 single point, 136 runs: from 7 s (40 atoms, 6 k-points) to 28 s (40 atoms, 2×2×2 k-mesh) on 16 vCPUs, summing to 30 min.", "r²SCAN+rVV10 single point, 46 runs (24 atoms): from 23 s (9 k-points) to 65 s (12 k-points) on 4 vCPUs, summing to 25 min.", "r²SCAN DFPT permittivity and Born charges with their ground state (8 atoms, 200 k-points, further k-points of its own for the field's response): 95 s on 16 vCPUs (AMD EPYC).", "phono3py and FourPhonon, phonon Boltzmann transport with three-phonon scattering and randomly sampled four-phonon processes, after a fit of force constants to given forces (8 atoms, 1,458 three-phonon q-points): 4.7 min on 16 vCPUs (AMD EPYC).", "Together these used 11 vCPU-hours."]}}